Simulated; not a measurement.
{"step": "cod* → cyclo[CH2CH2CHCHCH2CHCHCH]* + H*", "abbreviations": {"cod": "1,5-cyclooctadiene, C8H12"}, "face": "PtSi(011)", "about": "Part of a network of reactions for the thermal atomic layer deposition of PtSi on itself. The slab was cut from the crystal at rev-vdW-DF2's lattice (a = 5.657, b = 3.626, c = 5.967 Å), and is 8.2 Å thick, with its lowest 50% of atoms held and Si outermost. In rev-vdW-DF2 it had the lowest surface energy of 37 endings of 9 low-index faces that aren't polar, each in its smallest cell, at chemical potentials midway between those of the film's equilibria with its two neighbouring solids. In rev-vdW-DF2's tests of this slab with Cl, CO and an adatom, a finer k-mesh than the energies' moved an energy of adsorption by up to 0.02 eV (1.4%), and more held layers by 0.11 eV (9.7%), where the percentages are of those energies' mean size.", "method": "Plane-wave PAW DFT in our DFT code. rev-vdW-DF2 made the structures and vibrations, from starts that learned potentials proposed, and r²SCAN+rVV10, optB88-vdW and RPBE are single points on those structures. optB88-vdW is close kin to rev-vdW-DF2, so their agreement shows little, and RPBE has no dispersion, so it binds large fragments too weakly. A star marks what is adsorbed. Each fragment is alone in its cell on a clean face, where a film that grows is crowded and rough. Energies are electronic, with no zero-point energy unless they say so. The slab is Pt48Si48, with its lowest 48 atoms held, in a cell of 1.58 nm² by 27.5 Å, with a dipole correction. Its k-mesh is 2×2 shifted for structures and 2×2 shifted for energies, which are extrapolated from a Gaussian smearing of 0.2 eV. Each energy had a search for lower electronic states. rev-vdW-DF2's also tested for a magnet, and the other methods have spin only where it found one. Wavenumbers are with the slab held still, so by the reduced mass the stretch of a bond to one of its atoms is too low, by up to about half where that atom is much the lighter. Reactants and products are each at their lowest found, and apart, from runs that aren't among those timed here. Free molecules and solids were relaxed in rev-vdW-DF2 too, in cells and meshes of their own, and each method has one cutoff for them and the slab. Atoms count as bonded within 1.22 times the sum of their covalent radii plus 0.1 Å, and hollows of different stacking aren't told apart.", "search": "The learned potential PET-MAD began 18 scans and 40 guesses with the bonds half made, and refined the lowest, which it also tried at 24 other places. Another learned potential climbed from 32 copies of the lowest tops. DFT tried 3 of the lowest paths, and a lower one may exist. Moves between sites and conformers are taken to be faster than the step. One calculator jumped between all these structures, which is the likely cause of any warning on its trajectory's energy.", "known_errors": ["Against 15 barriers of small molecules on Ru, Rh, Ir and NiAl, derived from measurements (three are those of functionals that match molecular beams, one of them RPBE), the mean absolute error was 0.41 eV (46% of the mean size) in rev-vdW-DF2, 0.50 (55%) in r²SCAN+rVV10, 0.35 (39%) in optB88-vdW and 0.16 (18%) in RPBE. On average rev-vdW-DF2 put the 7 from the gas 0.56 eV (77%) too low, the 5 splittings on the surface 0.29 eV (31%) too low and the 3 recombinations 0.28 eV (22%) too high. In rev-vdW-DF2, 29 differences between them of over 0.2 eV (0.87 on average) were 58% off, and 86% had the right sign. So rev-vdW-DF2 missed our pass mark (0.2 eV and 25%, with differences under 50% off and 85% right in sign). RPBE met it. Trends between faces are barely tested. No measured case had a halogen, a precursor or a large ligand, or was on Mo or a silicide.", "A random 162 steps were searched again on PET-MAD alone, about three times as hard and from another seed. In rev-vdW-DF2 its top was over 0.1 eV lower (about 14% of a typical barrier) in 24, and that much higher in 11. Only 10 of the lower ones were converged saddles that lead to the products, and those were at most 0.5 eV lower.", "As a test of the program alone, VASP made r²SCAN+rVV10 single points on the same structures for 1099 steps of smaller fragments without spin. Its barriers differed from our DFT code's by a mean 0.004 eV (0.6% of their mean size), and by at most 0.03."], "outcome": "The top is a saddle that was converged on DFT's forces, with a negative curvature along its mode. DFT relaxations from its two sides gave the structures before and after it. Those could stop at 0.05 eV/Å, so either may be a shelf and no true minimum.", "top_above_the_reactants_eV": {"rev-vdW-DF2": 1.09, "r²SCAN+rVV10": 1.1, "optB88-vdW": 1.22, "RPBE": 1.78, "range": "0.69 eV, 53% of their mean size (0.13 eV without RPBE)"}, "top_above_the_free_molecule_eV": {"rev-vdW-DF2": -0.86, "r²SCAN+rVV10": -1.2, "optB88-vdW": -0.76, "RPBE": 0.77, "range": "1.97 eV, 219% of their mean size (0.44 eV without RPBE)", "signs": "differ, but only by RPBE's"}, "reaction_energy_eV": {"rev-vdW-DF2": -0.43, "r²SCAN+rVV10": -0.61, "optB88-vdW": -0.38, "RPBE": 0.26, "range": "0.87 eV, 207% of their mean size (0.23 eV without RPBE)", "signs": "differ, but only by RPBE's"}, "rates": {"about": "By transition-state theory, at kT/h over the highest in free energy of the top and the two sides, with no tunnelling, diffusion or count of equivalent paths. Where two fragments meet, a constant is per site, and is to be multiplied by both coverages. The adsorbate's atoms vibrate harmonically on a rigid slab, with imaginary modes and those under 50 cm⁻¹ raised to that, which understates the entropy of what is loosely bound.", "°C": [200, 300, 400], "forward": {"rev-vdW-DF2_zero_point_change_to_the_top_eV": -0.17, "rev-vdW-DF2_prefactor_over_the_top_at_300_°C_per_s": "1.0e+12", "log10_rate_constant_per_s": {"rev-vdW-DF2": [2.1, 3.9, 5.1], "r²SCAN+rVV10": [2.0, 3.8, 5.1], "optB88-vdW": [0.8, 2.8, 4.2], "RPBE": [-5.1, -2.1, 0.0], "range": [7.2, 6.0, 5.1], "range_without_RPBE": [1.3, 1.1, 0.9]}}, "backward": {"rev-vdW-DF2_zero_point_change_to_the_top_eV": -0.08, "rev-vdW-DF2_prefactor_over_the_top_at_300_°C_per_s": "2.0e+13", "log10_rate_constant_per_s": {"rev-vdW-DF2": [-2.1, 0.6, 2.6], "r²SCAN+rVV10": [-4.2, -1.1, 1.1], "optB88-vdW": [-2.9, -0.1, 2.0], "RPBE": [-2.0, 0.7, 2.6], "range": [2.2, 1.8, 1.5], "range_without_RPBE": [2.1, 1.7, 1.5]}}, "from_the_gas": {"about": "Of an ideal gas that is trapped at every collision, and then either leaves or takes this step, on 15 sites a nm².", "collisions_per_site_and_s_at_10_Pa": [7800.0, 7100.0, 6500.0], "log10_chance_per_collision": {"rev-vdW-DF2": [0.0, 0.0, 0.0], "r²SCAN+rVV10": [0.0, 0.0, 0.0], "optB88-vdW": [0.0, 0.0, -0.2], "RPBE": [-13.4, -12.1, -11.2], "range": [13.4, 12.1, 11.2], "range_without_RPBE": [0.0, 0.0, 0.2]}}}, "in_rev-vdW-DF2": {"apart": {"cod*": "C to 1 Si (×2)", "cyclo[CH2CH2CHCHCH2CHCHCH]*": "C to 1 Pt (×2); C to 1 Si (×3)", "H*": "H to 1 Si"}, "along_the_path": {"before": {"eV_against_the_top_on_the_structures_mesh": -0.34, "parting_C18–H20_Å": 1.11, "bonded": "C to 1 Si (×2); C to 1 Pt"}, "top": {"eV_against_the_top_on_the_structures_mesh": 0.0, "parting_C18–H20_Å": 1.44, "bonded": "C to 1 Si (×2); C to 1 Pt; H to 1 Pt"}, "after": {"eV_against_the_top_on_the_structures_mesh": -0.26, "parting_C18–H20_Å": 2.34, "bonded": "C to 1 Si (×2); C to 1 Pt; H to 1 Pt"}}, "at_the_top": {"bonds_to_the_slab_Å": {"C3–Si(s)": [2.0], "C11–Pt(s)": [2.27], "C13–Si(s)": [1.91], "H20–Pt(s)": [1.82]}, "own_bonds_Å": {"C1–C3": 1.45, "C3–C5": 1.55, "C5–C8": 1.54, "C8–C11": 1.52, "C11–C13": 1.55, "C13–C15": 1.54, "C1–C18": 1.39, "C15–C18": 1.53}, "bader_charge_e": -0.91, "bader_charges_e": {"C1": -0.02, "C3": -0.5, "C5": 0.05, "C8": 0.05, "C11": -0.12, "C13": -0.61, "C15": 0.05, "C18": -0.08}, "work_function_eV": {"clean": 5.07, "with_it": 4.31}, "d_band_centre_of_the_bonded_atoms_when_clean_eV": -3.4, "largest_move_of_a_slab_atom_Å": 0.18, "wavenumbers_cm-1": "733i 80 115 128 138 210 240 264 314 324 386 400 500 553 614 660 666 700 768 802 810 829 896 912 936 973 990 1007 1038 1050 1069 1120 1125 1143 1198 1215 1224 1241 1253 1295 1315 1323 1335 1356 1391 1419 1422 1450 1524 2866 2907 2926 2940 2943 2952 2966 2980 2982 3017 3032", "structure_Å": "C1 0.00 0.00 2.20; H2 1.04 0.32 2.06; C3 -1.00 1.02 1.95; H4 -0.53 2.01 2.01; C5 -2.29 1.00 2.80; H6 -2.02 0.57 3.77; H7 -2.54 2.05 3.01; C8 -3.58 0.33 2.29; H9 -4.16 0.04 3.19; H10 -4.20 1.08 1.78; C11 -3.54 -0.89 1.38; H12 -4.58 -1.22 1.26; C13 -2.71 -2.15 1.74; H14 -3.39 -2.91 2.16; C15 -1.49 -2.08 2.67; H16 -1.80 -1.67 3.65; H17 -1.21 -3.13 2.87; C18 -0.21 -1.38 2.24; H19 0.70 -1.96 2.43; H20 -0.18 -1.49 0.80; Si(s) -1.17 0.89 -0.04; Pt(s) -3.12 -0.38 -0.79; Si(s) -2.38 -2.61 -0.08; Pt(s) -0.42 -1.36 -1.00"}}, "notes": ["No barrier was sought between the gas and its adsorbed state."], "doubts": ["Some of these results are doubtful; see the notes after them."], "notes_on_the_results": {"doubts": ["cyclo[CH2CH2CHCHCH2CHCHCH]* moves an atom of the slab by 1.34 Å, so it doesn't simply lie on the face as that was cut."]}, "run_times": ["a search for a fragment's poses with the learned potential PET-MAD (116 atoms): 742 s on 16 vCPUs (AMD EPYC).", "a search for a step's saddles with the learned potential PET-MAD (116 atoms): 1,446 s on 16 vCPUs (AMD EPYC).", "rev-vdW-DF2 search for a saddle and its ends in our DFT code, with the learned potential PET-MAD choosing the steps (116 atoms): 1,824 s on 16 vCPUs (Intel Xeon).", "rev-vdW-DF2 relaxation of a slab in our DFT code (96 atoms): 43 s on 16 vCPUs (AMD EPYC).", "rev-vdW-DF2 single point on a slab in our DFT code, with a search for lower electronic states, 3 runs (96 to 116 atoms): 36 to 480 s each on 16 vCPUs (AMD EPYC, Intel Xeon).", "r²SCAN+rVV10 single point on a slab in our DFT code, with a search for lower electronic states, 2 runs (96 to 116 atoms): 139 to 247 s each on 16 vCPUs (AMD EPYC, Intel Xeon).", "optB88-vdW single point on a slab in our DFT code, with a search for lower electronic states, 2 runs (96 to 116 atoms): 39 to 96 s each on 16 vCPUs (AMD EPYC, Intel Xeon).", "RPBE single point on a slab in our DFT code, with a search for lower electronic states, 2 runs (96 to 116 atoms): 25 to 38 s each on 16 vCPUs (AMD EPYC).", "searches for saddles and their ends with a learned potential, and not DFT (116 atoms): 15 s on one shared H100.", "rev-vdW-DF2 force constants of an adsorbate by finite differences in our DFT code, 4 runs (116 atoms): 646 to 1,487 s each on 16 vCPUs (AMD EPYC, Intel Xeon)."]}